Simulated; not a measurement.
{"formula": "Zr3Mn", "space_group": "Immm", "property": "orbital make-up of the electronic states", "method": {"name": "r²SCAN, with Löwdin's projections of the states", "program": "our DFT code", "known_error": "In our tests on 61 crystals, our DFT code and VASP agreed within 0.05 eV on a centre and 1 point on a share nine times in ten, but another choice of orbitals often changes a share by 10 to 60% of itself, and typically moves a centre by 0.1 eV, or by 0.3 for an early metal's d and 0.7 for a metal's p."}, "notes": ["Our DFT code projects the states on free atoms' orbitals, made orthogonal by Löwdin's method, and our own script averages over energy, so counts and shares are approximate.", "A shell's centre is the mean energy of the middle 80% of its filled states, over all its element's atoms, and its marks are the means around their 10% and 90% points. Its count includes its share of the bonds, so a formally empty shell has one too.", "Energies are from the Fermi level, and states are counted down to −12 eV, or −17 for Zr 4d. A shell may have gaps between its marks, so its centre is a mean and needn't be a level. Weight in a distant band can pull a mark far out, and the centre too.", "Densities of states are of both spins, and are converged to about 5%, except beside narrow peaks and in dips. Those at the Fermi level are averaged over about 0.1 eV, so beside a steep edge they take in its tail.", "The rest of the states lies in shells that aren't named, such as most elements' outer s, or in no orbital, as between the atoms. Most metals' empty p shells aren't projected on, so their neighbours' counts and shares take in part of that weight.", "The remaining notes are on the crystal's structure and ground state.", "r²SCAN can give a metal moments that are too large, or that the real one lacks, and can choose the wrong order."], "caution": "The crystal's structure or ground state is in some doubt; see the notes after the results.", "structure": {"cell": {"a": 4.271, "b": 4.402, "c": 9.102}, "sites": [["Zr", "2a", 0, 0, 0], ["Zr", "4j", 0.5, 0, 0.2552], ["Mn", "2c", 0.5, 0.5, 0]], "relaxed_in": "r²SCAN", "starting_structure": "a calculated one from the Alexandria database"}, "values": {"filled_shells": {"Zr 4d": {"electrons_per_atom": 3.2, "centre_eV": -1.45, "lower_mark_eV": -3.2, "upper_mark_eV": -0.3}, "Mn 3d": {"electrons_per_atom": 5.4, "centre_eV": -3.22, "lower_mark_eV": -3.7, "upper_mark_eV": -1.4}}, "states_at_the_fermi_level_per_eV_per_atom": 0.97, "mean_states_per_eV_per_atom_in_ranges_from_the_fermi_level": {"−1.5 to 0 eV": 1.13, "−0.3 to 0 eV": 1.01, "0 to 0.3 eV": 1.02, "0 to 1.5 eV": 1.2}, "shares_at_the_fermi_level_percent": {"Zr 4d": 73, "Mn 3d": 10, "the rest": 17}, "states_at_the_fermi_level_per_eV_per_atom_of_its_element": {"Zr 4d": 0.94, "Mn 3d": 0.39}}, "ground_state": {"method": "r²SCAN", "program": "our DFT code", "energy_above_hull_meV_per_atom": 107, "magnetic_order": "antiferromagnetic"}, "notes_on_the_results": {"notes": ["Within 1.5 eV of the Fermi level the density of states, per eV and atom and averaged over about 0.1 eV, is highest (1.53) at +1.20 eV. Within 1.5 eV of the Fermi level it is lowest (0.94) at +1.45 eV.", "The remaining notes are on the crystal's structure and ground state.", "The crystal's relaxation moved far from the starting structure.", "The crystal's relaxation began in space group Imm2 with 4 atoms in the primitive cell, and ended within 0.03 Å of the higher symmetry of space group Immm.", "Another structure of this formula, one built by analogy with a form of Zr₃Fe, in space group Cmcm, lies 29 meV per atom below the crystal.", "Against the structure on which the magnetic orders were first compared, the lowest one's relaxation strains the crystal by up to 15.5% and shifts atoms by up to 0.09 Å."]}, "run_times": {"this_property": ["Our DFT code, r²SCAN single point with density of states (8 atoms, 256 k-points, 1,800-point k-mesh for the density of states, spin-polarised): 20 s on 16 vCPUs (AMD EPYC)."]}}